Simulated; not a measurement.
{"formula": "KAsTeO6", "space_group": "P312", "property": "refractive index and optical absorption", "method": {"name": "r²SCAN by independent particles, moved to HSE06's gap, without excitons, local fields, phonons or spin–orbit coupling", "program": "dft", "known_error": "In our tests on 54 crystals with direct gaps over 1.2 eV, it missed the refractive index measured below the gap by 3% on average, while Abbe numbers were about a quarter too high, and absorption near the edge was often only half the measured."}, "notes": ["If p, d or f levels of Te form a band edge, spin–orbit coupling mixes them, which can brighten a weak or forbidden transition, though not one that parity forbids.", "The remaining notes are on the crystal's structure and ground state.", "The gap in r²SCAN is typically 20 to 30% too narrow, by our tests."], "structure": {"cell": {"a": 5.017, "c": 6.048}, "sites": [["K", "1a", 0, 0, 0], ["As", "1d", "1/3", "2/3", 0.5], ["Te", "1f", "2/3", "1/3", 0.5], ["O", "6l", 0.0132, 0.3881, 0.6758]], "relaxed_in": "r²SCAN", "starting_structure": "a calculated one from the Alexandria database"}, "values": {"refractive_index_at_long_wavelengths": 1.73, "electronic_permittivity": 3.0, "refractive_index_at_589_nm": 1.76, "refractive_index_at_589_nm_by_polarisation": {"across c": 1.78, "along c": 1.7}, "birefringence_at_long_wavelengths": 0.077, "birefringence_at_589_nm": 0.084, "abbe_number": 45, "onset_of_direct_absorption_at_1_per_μm_eV": 5.38, "onset_above_band_gap_eV": 0.46, "onset_of_direct_absorption_at_10_per_μm_eV": 5.69, "direct_absorption_at_589_nm_per_μm": 0, "efficiency_of_an_ideal_solar_cell_0.5_μm_thick_by_direct_absorption_percent": 0.0}, "ground_state": {"method": "r²SCAN", "program": "dft", "energy_above_hull_meV_per_atom": 0, "magnetic_order": "none"}, "notes_on_the_results": {"notes": ["Every transition is moved up by 1.15 eV, which makes the least direct gap 5.11 eV, as in HSE06. The band gap in HSE06 is 4.92 eV, and without phonons nothing is absorbed between the two.", "The transition across r²SCAN's least direct gap, at Γ, is weak: its Kane energy 2|p|²/m is 0.02 eV, as a mean over polarisations (0.02 across c and 0.00 along c). That is summed over the 2 transitions within about 0.03 eV of the lowest. The first transition at that point whose mean Kane energy is 1 eV or more lies 0.40 eV higher.", "The polarisations' onsets lie close together: their spread, from where one reaches 1 per μm to where all do, is 0.06 eV.", "Up to 12 eV, the mean ε₂, smoothed by 0.1 eV, has peaks of 2.1 at 7.0 eV, 3.6 at 9.8 eV and 4.7 at 10.8 eV.", "The onsets share the error of HSE06's gap. In our tests on crystals other than halides to which it gave 4 to 6 eV, HSE06 missed 14 measured band gaps by 0.4 eV on average, nearly always too narrow, and 28 edges of absorption by as much, either way."]}, "run_times": {"this_property": ["HSE06 single point with band energies (9 atoms, 48 k-points, bands at 3 k-points): 14 s on 16 vCPUs (AMD EPYC).", "r²SCAN single point with independent-particle optics (9 atoms, 150 k-points, 75-point k-mesh for the optics, 67 bands, k·p interpolation between the k-points): 22 s on 4 vCPUs (Intel Xeon).", "r²SCAN single point with independent-particle optics (9 atoms, 150 k-points, 1 k-point for the optics, 17 empty bands): 10 s on 4 vCPUs (Intel Xeon).", "Together these used 5.9 vCPU-minutes."]}}